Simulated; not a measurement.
{"material": "amorphous SiO₂/largely crystalline HfO₂ with an oxide layer of 50% B and 50% Ba, at 10.9×10¹⁴ cations/cm²", "family": "thinner and thicker dipole layers between amorphous silica and largely crystalline hafnia", "design": {"dopant": "B", "codopant": "Ba", "share": 50, "cations": 12}, "added_cations_1e14_per_cm2": {"B": 5.44, "Ba": 5.44}, "method": "Learned potentials made this structure. NEP89 quenched the two films, and PET-MAD relaxed them, and then, with every mass set to 25 u, melted the middle of the stack at 5000 K, held it at 3200 K for 4.5 ps, cooled it to 1400 K in 9 ps and then to 100 K, and relaxed it. r²SCAN at 500 eV (PAW, Γ point, dipole correction) then relaxed it for up to 12 steps, towards 0.12 eV/Å. Atoms tagged 0 stayed where the potentials put them, and those tagged 2 moved as one body. The undoped stacks' and crystalline oxides' values were calculated beforehand in the DFT code, with the same PAW files. A threshold shift is the vacuum step of a blank, which is the same stack with a layer of HfO₂, less this stack's. The blank's layer has as many cations as this one. What HSE06 adds to the blank is taken from a blank with eight. No cell was tested for whether bonds still join the silica to the hafnia.", "check_against_measurements": "At this dose the method failed its check. With La, Al and Y, mean shifts from the blank were 0.37 V off, where predicting no shift gives 0.29, though the three came out in the measured order. From the stack with no layer, which wasn't the check's zero, they were 0.20 V off. The measured values were interpolated or scaled from other doses, and the other elements and quantities are unchecked at this one. No measured shift was compared for B. No measured shift was compared for Ba.", "limits": "There is no silicon channel, gate metal or fixed charge, and the layer was put at the interface by hand. The potentials have no explicit long-range electrostatics. PET-MAD's energies favour large dipoles more than r²SCAN's do, so it probably exaggerates differences between layers. The slab's free faces can set its gap. The melt's height is fixed by an assumed volume for each oxide, which the added thickness mostly repeats.", "note": "This is one small glass. Its step scatters from glass to glass by 0.6 to 1.2 V, depending on the layer, so only the mean of many is a prediction. A state's shares are as the DFT code divides it among the atoms, and another division would give other shares.", "zero_of_the_shifts": "The blank only adds HfO₂ to HfO₂, which should shift nothing, yet its vacuum step lies 0.41 ± 0.05 V from that of the stack with no layer, for an unknown cause. So the zero of these shifts is unsure by about that much, and those from the blank were mostly more negative than the measured ones.", "threshold_shift_of_all_cells_V": {"mean": -1.171, "standard_error": 0.091, "cells": 126, "mean_from_the_stack_with_no_layer": -0.758}, "r2SCAN": {"vacuum_step_hafnia_less_silica_eV": -2.087, "slab_gap_eV": 2.811, "highest_filled_state_shares": {"Si": 0.03, "O": 0.94, "Hf": 0.0, "Ba": 0.03, "B": 0.0}, "lowest_empty_state_shares": {"Si": 0.0, "O": 0.39, "Hf": 0.6, "Ba": 0.0, "B": 0.0}, "threshold_shift_V": 0.4, "largest_force_left_eV_per_angstrom": 0.061, "dopants": {"B": {"effective_coordination_number": 2.94, "oxygen_bond_angstrom": 1.371, "share_of_its_oxygens_on_Si": 0.18, "share_of_its_oxygens_on_Hf": 0.59}, "Ba": {"effective_coordination_number": 5.41, "oxygen_bond_angstrom": 2.7, "share_of_its_oxygens_on_Si": 0.64, "share_of_its_oxygens_on_Hf": 0.32}}, "Si_O_Si_bridges": 41, "oxygens_on_one_Si": 14, "O_O_bonds": 0}, "structure_from_the_learned_potentials": {"cell_angstrom": [10.5, 10.5, 30.0], "elements": "Si O Si O O O O O O Si O O O O Si Si O Si O Si O O O O Si O Si Si O O Si O O Si Si Si O O O Si O Si O O O Si Si Si Si O O O O O O O O O O O Si Si O O Si O O Si O O O O Hf O O O O O O O O O O O Hf Hf Hf O Hf O O O O O Hf Hf O O Hf O Hf O O O Hf O O O O Hf Hf O O Hf O O O O Hf Hf O O Hf Hf O O Hf O O Hf O O O Hf Hf O O O Hf O Hf O Hf O Ba B O O O Ba O B O Ba O B O Ba O Ba B O Ba O O O O O B B O", "tags": "111010101100101011100001100001100000100110101101111001101110001000011100111121222112111212221112212122221211222122212111211211122111122112212222111111111111111111111111111", "positions_angstrom": [[2.592, 5.052, 16.545], [1.917, 9.612, 11.989], [3.413, 9.106, 11.661], [9.895, 1.526, 6.08], [6.284, 1.29, 11.679], [2.95, 8.216, 5.358], [4.55, 10.019, 12.327], [3.954, 6.67, 8.783], [6.736, 10.174, 13.864], [7.669, 0.068, 15.17], [7.539, 0.433, 5.311], [5.524, 9.154, 5.283], [3.588, 7.622, 12.307], [8.316, 4.594, 7.723], [9.07, 8.942, 10.684], [4.426, 3.384, 8.606], [1.745, 3.055, 10.26], [7.226, 4.449, 8.93], [0.493, 0.807, 10.379], [0.412, 2.685, 6.623], [1.203, 8.597, 7.269], [1.874, 0.763, 8.247], [1.94, 2.366, 6.206], [7.177, 5.815, 9.822], [6.685, 7.147, 10.599], [10.326, 4.081, 6.058], [7.068, 9.426, 5.753], [8.041, 10.284, 8.353], [0.317, 2.795, 8.252], [5.923, 8.13, 9.583], [0.643, 0.166, 11.887], [9.375, 7.399, 7.303], [2.1, 6.208, 6.852], [9.219, 7.242, 5.686], [4.06, 9.236, 6.012], [2.875, 1.327, 7.057], [0.802, 1.246, 13.036], [3.12, 4.274, 8.277], [8.546, 5.795, 5.361], [5.622, 0.551, 13.007], [2.373, 4.193, 15.221], [1.636, 7.568, 6.079], [8.06, 7.777, 11.224], [5.764, 4.244, 8.252], [7.304, 3.244, 10.058], [6.064, 2.798, 11.079], [8.265, 1.59, 6.188], [4.418, 8.201, 8.991], [1.024, 4.625, 10.578], [4.674, 2.857, 10.145], [8.017, 9.977, 9.932], [0.289, 7.352, 5.153], [3.415, 0.221, 6.014], [9.959, 4.518, 10.707], [3.534, 9.035, 10.046], [9.588, 9.929, 8.017], [5.81, 6.78, 11.901], [2.409, 6.692, 16.312], [9.833, 9.643, 11.924], [7.849, 1.303, 7.767], [10.303, 8.498, 8.067], [2.657, 5.803, 8.327], [1.464, 5.74, 9.406], [7.112, 9.356, 7.385], [8.732, 4.411, 6.18], [4.313, 8.902, 7.564], [8.168, 8.371, 5.152], [1.12, 1.853, 9.318], [1.773, 5.057, 11.94], [10.179, 8.238, 9.684], [4.19, 2.051, 7.703], [7.878, 3.098, 5.687], [4.295, 9.96, 19.482], [0.707, 0.469, 21.059], [0.847, 5.901, 21.09], [0.505, 8.579, 21.352], [0.674, 4.287, 24.848], [2.961, 6.813, 18.957], [4.175, 4.288, 24.848], [0.674, 9.537, 24.848], [9.426, 1.878, 22.838], [4.15, 0.97, 21.101], [1.548, 4.689, 17.774], [7.675, 9.536, 24.847], [7.488, 9.77, 18.427], [4.105, 5.083, 19.256], [6.045, 7.476, 20.629], [4.176, 9.536, 24.848], [2.432, 7.417, 20.774], [5.926, 9.853, 23.028], [5.923, 1.88, 22.838], [9.426, 9.853, 23.027], [7.916, 8.386, 20.179], [5.74, 8.672, 18.876], [0.59, 4.513, 19.474], [2.424, 8.386, 24.419], [4.172, 7.096, 24.785], [9.28, 5.501, 19.414], [9.426, 3.136, 24.42], [5.493, 3.635, 19.887], [4.176, 5.721, 23.318], [7.677, 4.287, 24.848], [7.678, 7.094, 24.788], [4.176, 1.846, 24.795], [9.517, 7.22, 20.587], [2.425, 4.605, 23.029], [4.324, 8.582, 20.972], [4.745, 6.482, 14.028], [9.426, 4.6, 23.026], [5.926, 3.136, 24.421], [9.426, 8.385, 24.419], [2.672, 1.072, 18.793], [0.675, 7.094, 24.792], [4.177, 0.474, 23.322], [2.419, 7.132, 22.834], [4.135, 6.03, 21.146], [0.676, 1.846, 24.794], [2.194, 9.403, 20.06], [7.372, 4.681, 19.645], [1.509, 8.061, 17.534], [2.427, 1.884, 22.84], [7.661, 0.65, 21.255], [9.315, 1.681, 20.461], [2.425, 3.138, 24.423], [0.508, 2.908, 20.745], [6.833, 10.374, 16.576], [2.333, 1.995, 20.652], [5.926, 4.604, 23.03], [5.926, 7.129, 22.836], [6.105, 1.898, 20.75], [7.594, 6.047, 21.218], [0.392, 7.557, 19.051], [7.858, 3.079, 20.738], [7.676, 0.471, 23.321], [0.675, 5.723, 23.318], [0.032, 8.022, 16.18], [2.714, 3.791, 19.993], [7.675, 1.844, 24.79], [0.677, 0.473, 23.321], [9.45, 3.999, 16.483], [7.678, 5.72, 23.319], [9.428, 7.129, 22.836], [5.925, 8.386, 24.418], [2.426, 9.857, 23.031], [3.153, 3.128, 12.742], [2.293, 0.05, 17.909], [4.118, 4.841, 17.212], [9.769, 3.035, 18.624], [8.215, 1.57, 15.087], [5.873, 7.078, 16.167], [8.965, 0.462, 18.97], [8.89, 4.885, 15.464], [3.261, 9.525, 17.74], [8.268, 4.884, 12.416], [8.931, 9.484, 15.235], [9.298, 8.611, 16.252], [5.963, 6.085, 19.114], [0.279, 1.894, 15.406], [7.568, 5.202, 15.491], [1.347, 6.635, 13.818], [4.734, 6.941, 12.792], [5.9, 3.788, 12.304], [6.044, 3.016, 15.719], [5.901, 0.704, 19.155], [1.134, 10.272, 17.322], [4.877, 1.557, 13.99], [7.585, 3.663, 17.917], [8.435, 8.364, 17.294], [1.075, 9.656, 20.786], [8.916, 3.549, 17.648], [9.76, 5.194, 14.494]]}, "structure_after_r2SCAN": {"cell_angstrom": [10.5, 10.5, 30.0], "elements": "Si O Si O O O O O O Si O O O O Si Si O Si O Si O O O O Si O Si Si O O Si O O Si Si Si O O O Si O Si O O O Si Si Si Si O O O O O O O O O O O Si Si O O Si O O Si O O O O Hf O O O O O O O O O O O Hf Hf Hf O Hf O O O O O Hf Hf O O Hf O Hf O O O Hf O O O O Hf Hf O O Hf O O O O Hf Hf O O Hf Hf O O Hf O O Hf O O O Hf Hf O O O Hf O Hf O Hf O Ba B O O O Ba O B O Ba O B O Ba O Ba B O Ba O O O O O B B O", "tags": "111010101100101011100001100001100000100110101101111001101110001000011100111121222112111212221112212122221211222122212111211211122111122112212222111111111111111111111111111", "positions_angstrom": [[2.601, 5.082, 16.212], [1.893, 9.516, 11.986], [3.397, 9.057, 11.601], [9.895, 1.526, 6.08], [6.25, 1.277, 11.567], [2.95, 8.216, 5.358], [4.537, 9.98, 12.221], [3.954, 6.67, 8.783], [6.761, 10.145, 13.673], [7.607, 0.174, 14.987], [7.539, 0.433, 5.311], [5.524, 9.154, 5.283], [3.634, 7.573, 12.216], [8.316, 4.594, 7.723], [9.053, 8.939, 10.673], [4.426, 3.384, 8.606], [1.75, 3.021, 10.228], [7.223, 4.464, 8.911], [0.499, 0.763, 10.363], [0.412, 2.685, 6.623], [1.203, 8.597, 7.269], [1.874, 0.763, 8.247], [1.94, 2.366, 6.206], [7.19, 5.871, 9.731], [6.676, 7.16, 10.551], [10.326, 4.081, 6.058], [7.068, 9.426, 5.753], [8.041, 10.284, 8.353], [0.317, 2.795, 8.252], [5.885, 8.183, 9.608], [0.642, 0.104, 11.858], [9.375, 7.399, 7.303], [2.1, 6.208, 6.852], [9.219, 7.242, 5.686], [4.06, 9.236, 6.012], [2.875, 1.327, 7.057], [0.835, 1.189, 12.994], [3.12, 4.274, 8.277], [8.546, 5.795, 5.361], [5.607, 0.518, 12.882], [2.393, 4.141, 14.959], [1.636, 7.568, 6.079], [8.046, 7.771, 11.209], [5.764, 4.244, 8.252], [7.298, 3.3, 10.076], [6.06, 2.819, 11.079], [8.265, 1.59, 6.188], [4.394, 8.203, 8.979], [1.049, 4.596, 10.526], [4.668, 2.92, 10.165], [8.014, 9.985, 9.934], [0.289, 7.352, 5.153], [3.415, 0.221, 6.014], [9.988, 4.47, 10.649], [3.447, 9.023, 9.989], [9.588, 9.929, 8.017], [5.822, 6.686, 11.825], [2.366, 6.709, 15.972], [9.82, 9.612, 11.927], [7.849, 1.303, 7.767], [10.303, 8.498, 8.067], [2.657, 5.803, 8.327], [1.45, 5.746, 9.381], [7.112, 9.356, 7.385], [8.732, 4.411, 6.18], [4.313, 8.902, 7.564], [8.168, 8.371, 5.152], [1.104, 1.828, 9.301], [1.833, 5.019, 11.862], [10.171, 8.234, 9.687], [4.19, 2.051, 7.703], [7.878, 3.098, 5.687], [4.298, 10.007, 19.136], [0.704, 0.515, 20.697], [0.828, 5.945, 20.741], [0.499, 8.633, 20.998], [0.665, 4.339, 24.482], [2.972, 6.873, 18.61], [4.166, 4.339, 24.482], [0.666, 9.588, 24.482], [9.418, 1.93, 22.472], [4.142, 1.017, 20.753], [1.588, 4.725, 17.471], [7.666, 9.587, 24.481], [7.501, 9.821, 18.171], [4.088, 5.114, 18.894], [6.015, 7.506, 20.281], [4.167, 9.588, 24.482], [2.424, 7.471, 20.414], [5.917, 9.905, 22.662], [5.915, 1.932, 22.472], [9.417, 9.905, 22.661], [7.901, 8.432, 19.874], [5.736, 8.706, 18.56], [0.572, 4.559, 19.125], [2.415, 8.437, 24.053], [4.163, 7.148, 24.42], [9.273, 5.561, 19.062], [9.417, 3.188, 24.054], [5.484, 3.691, 19.54], [4.167, 5.773, 22.952], [7.668, 4.338, 24.482], [7.669, 7.146, 24.422], [4.168, 1.898, 24.429], [9.515, 7.268, 20.223], [2.416, 4.657, 22.664], [4.306, 8.641, 20.642], [4.768, 6.388, 13.942], [9.417, 4.652, 22.66], [5.917, 3.188, 24.055], [9.417, 8.437, 24.053], [2.691, 1.13, 18.431], [0.666, 7.146, 24.426], [4.168, 0.526, 22.956], [2.411, 7.183, 22.468], [4.137, 6.087, 20.79], [0.667, 1.897, 24.428], [2.191, 9.453, 19.697], [7.352, 4.732, 19.265], [1.53, 8.104, 17.193], [2.418, 1.935, 22.474], [7.662, 0.704, 20.887], [9.31, 1.749, 20.086], [2.416, 3.19, 24.057], [0.504, 2.949, 20.376], [6.77, 10.306, 16.341], [2.332, 2.036, 20.282], [5.918, 4.655, 22.664], [5.917, 7.181, 22.47], [6.094, 1.959, 20.39], [7.574, 6.08, 20.86], [0.414, 7.61, 18.719], [7.844, 3.128, 20.357], [7.668, 0.523, 22.955], [0.666, 5.775, 22.952], [0.042, 8.121, 15.866], [2.712, 3.84, 19.685], [7.666, 1.896, 24.424], [0.668, 0.525, 22.955], [9.479, 4.151, 16.166], [7.669, 5.772, 22.953], [9.42, 7.18, 22.47], [5.916, 8.438, 24.052], [2.418, 9.909, 22.665], [2.992, 2.961, 12.669], [2.32, 0.1, 17.556], [4.127, 4.917, 16.876], [9.732, 3.104, 18.256], [8.04, 1.707, 14.905], [5.94, 7.313, 15.963], [9.005, 0.524, 18.601], [8.962, 5.117, 15.208], [3.288, 9.581, 17.377], [8.292, 4.984, 12.276], [9.0, 9.743, 15.092], [9.334, 8.75, 16.008], [5.943, 6.132, 18.756], [0.123, 1.805, 15.326], [7.665, 5.505, 15.245], [1.309, 6.788, 13.516], [4.752, 6.852, 12.712], [5.959, 3.744, 12.366], [5.932, 3.447, 15.107], [5.909, 0.738, 18.835], [1.143, 10.315, 17.008], [4.85, 1.482, 13.89], [7.554, 3.76, 17.522], [8.484, 8.432, 17.043], [1.068, 9.705, 20.418], [8.887, 3.659, 17.282], [9.834, 5.419, 14.241]]}, "run_times": ["melt and quench of 2 cells with the learned potential PET-MAD, 64 runs (171 atoms): 2,115 to 7,243 s each on 4 vCPUs (AMD EPYC, Intel Xeon).", "r²SCAN relaxation, 126 runs (171 atoms): 145 to 894 s each on 16 vCPUs (AMD EPYC, Intel Xeon).", "HSE06 single point, 4 runs (171 atoms): 556 to 896 s each on 16 vCPUs (AMD EPYC, Intel Xeon)."]}